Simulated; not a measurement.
{"formula": "ScNi2Si", "space_group": "P6_3/mmc", "property": "orbital make-up of the electronic states", "method": {"name": "r²SCAN, with Löwdin's projections of the states", "program": "our DFT code", "known_error": "In our tests on 61 crystals, our DFT code and VASP agreed within 0.05 eV on a centre and 1 point on a share nine times in ten, but another choice of orbitals often changes a share by 10 to 60% of itself, and typically moves a centre by 0.1 eV, or by 0.3 for an early metal's d and 0.7 for a metal's p."}, "notes": ["Our DFT code projects the states on free atoms' orbitals, made orthogonal by Löwdin's method, and our own script averages over energy, so counts and shares are approximate.", "A shell's centre is the mean energy of the middle 80% of its filled states, over all its element's atoms, and its marks are the means around their 10% and 90% points. Its count includes its share of the bonds, so a formally empty shell has one too.", "Energies are from the Fermi level, and states are counted down to −12 eV, or −17 for Sc 3d and Si 3p. A shell may have gaps between its marks, so its centre is a mean and needn't be a level. Weight in a distant band can pull a mark far out, and the centre too.", "Densities of states are of both spins, and are converged to about 5%, except beside narrow peaks and in dips. Those at the Fermi level are averaged over about 0.1 eV, so beside a steep edge they take in its tail.", "The rest of the states lies in shells that aren't named, such as most elements' outer s, or in no orbital, as between the atoms. Most metals' empty p shells aren't projected on, so their neighbours' counts and shares take in part of that weight.", "The d shell of Sc is wide enough to take in part of the neighbours' states, so its weight in the filled states and at the Fermi level can be too high."], "structure": {"cell": {"a": 3.908, "c": 8.228}, "sites": [["Sc", "2c", "1/3", "2/3", 0.25], ["Ni", "4f", "1/3", "2/3", 0.5757], ["Si", "2a", 0, 0, 0]], "relaxed_in": "r²SCAN", "starting_structure": "a calculated one from the Alexandria database"}, "values": {"filled_shells": {"Sc 3d": {"electrons_per_atom": 1.9, "centre_eV": -2.24, "lower_mark_eV": -5.9, "upper_mark_eV": -0.3}, "Ni 3d": {"electrons_per_atom": 8.9, "centre_eV": -2.17, "lower_mark_eV": -3.8, "upper_mark_eV": -1.0}, "Si 3p": {"electrons_per_atom": 3.3, "centre_eV": -3.71, "lower_mark_eV": -5.8, "upper_mark_eV": -0.6}}, "states_at_the_fermi_level_per_eV_per_atom": 0.49, "mean_states_per_eV_per_atom_in_ranges_from_the_fermi_level": {"−1.5 to 0 eV": 0.97, "−0.3 to 0 eV": 0.63, "0 to 0.3 eV": 0.33, "0 to 1.5 eV": 0.44}, "shares_at_the_fermi_level_percent": {"Ni 3d": 30, "Sc 3d": 30, "Si 3p": 19, "the rest": 21}, "states_at_the_fermi_level_per_eV_per_atom_of_its_element": {"Sc 3d": 0.6, "Ni 3d": 0.3, "Si 3p": 0.38}}, "ground_state": {"method": "r²SCAN", "program": "our DFT code", "energy_above_hull_meV_per_atom": 40, "magnetic_order": "none"}, "notes_on_the_results": {"notes": ["Within 1.5 eV of the Fermi level the density of states, per eV and atom and averaged over about 0.1 eV, is highest (2.68) at the lower end of that range. Within 1.5 eV of the Fermi level it is lowest (0.19) at +0.40 eV."]}, "run_times": {"this_property": ["Our DFT code, r²SCAN single point with density of states (8 atoms, 605 k-points, 2,888-point k-mesh for the density of states): 32 s on 4 vCPUs (AMD EPYC)."]}}